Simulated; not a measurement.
{"formula": "ScPtSb", "space_group": "F-43m", "property": "Raman spectrum", "method": {"name": "harmonic modes at Γ, from force constants, Born charges and Raman tensors by perturbation theory in r²SCAN, with Placzek's formula for a powder's areas at 532 nm and 300 K, off resonance", "program": "The DFT code, with our own scripts for the modes, their symmetries and their areas", "known_error": "In our tests on 40 insulators, half of 110 measured Raman lines were met within 1.4%, and nine in ten within 7%; the line of largest area was the one that is measured strongest in 8 of 10 crystals (whose spectra we took from memory), and no efficiency was set against a measured one."}, "notes": ["Strongest means of largest area. Widths aren't calculated, and a narrow line may stand taller.", "Stability away from Γ wasn't calculated.", "The values leave out spin–orbit coupling.", "The remaining notes are on the crystal's structure and ground state.", "With spin–orbit coupling a gap in r²SCAN is usually too narrow, so it needn't be nearer the real one than the gap without."], "caution": "Some of these results are doubtful; see the notes after them.", "values": {"lines_allowed_by_symmetry": 2, "strongest_line_cm-1": 154, "strongest_line_percent_of_area": 95, "strongest_line_efficiency_1e-9_per_cm_per_sr": 18000, "total_efficiency_1e-9_per_cm_per_sr": 19000, "lines": [{"frequency_cm-1": 154, "symmetry": "T2", "area_percent_of_strongest": 100, "kinetic_energy_and_motion": "Sb 58%, Pt 42%; stretches Pt–Sb"}, {"frequency_cm-1": 228, "symmetry": "T2", "area_percent_of_strongest": 5, "kinetic_energy_and_motion": "Sc 87%"}], "optical_modes_by_where_symmetry_allows_them": {"Raman and infrared": "2T2"}, "mean_electronic_permittivity": 15.99}, "structure": {"cell": {"a": 6.352}, "sites": [["Sc", "4a", 0, 0, 0], ["Pt", "4c", 0.25, 0.25, 0.25], ["Sb", "4b", 0.5, 0.5, 0.5]], "relaxed_in": "r²SCAN", "starting_structure": "a calculated one from the Materials Project"}, "ground_state": {"method": "r²SCAN", "program": "dft", "energy_above_hull_meV_per_atom": 0, "magnetic_order": "none"}, "notes_on_the_results": {"notes": ["With a least direct gap of only 1.07 eV in r²SCAN, the Raman strengths are rough, and in our test a gap of 1.2 eV gave ZnO the wrong strongest line. They grow fast as a gap narrows, so any error in the gap shows in them, and a laser of 2.33 eV that is near the real gap, or above it, gives other strengths, by resonance.", "Polar modes are given at their transverse frequencies, with only the Raman area that is scattered within about 15 cm⁻¹ of those. Their longitudinal and oblique waves scatter at other frequencies, up to 236 cm⁻¹, and are left out of the lines, the total and the shares.", "The remaining notes are on the crystal's structure and ground state.", "Without spin–orbit coupling, a narrow gap in r²SCAN of a compound of Sb, Te, Hg or Tl can be too wide as well as too narrow."]}, "run_times": {"this_property": ["r²SCAN DFPT Γ-point phonons, permittivity and Born charges with their ground state (3 atoms, 7×7×7 k-mesh, 7×7×7 k-mesh for the density and further k-points of its own for the field's response): 21 s on 4 vCPUs (Intel Xeon).", "r²SCAN DFPT Raman tensors and χ⁽²⁾ with their ground state (3 atoms, 5×5×5 k-mesh, 8×8×8 k-mesh for the density and further k-points of its own for the field's response): 43 s on 16 vCPUs (AMD EPYC).", "Together these used 13 vCPU-minutes."]}}